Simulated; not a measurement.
{"material": "amorphous Hf₀.₈Al₀.₂O₁.₉ on monolayer MoSe₂", "family": "amorphous insulators on monolayer channels", "design": {"channel": "MoSe2", "host": "Hf", "guest": "Al", "share": 0.2, "nitrogen": 0}, "what": "one periodic stack of amorphous Hf₀.₈Al₀.₂O₁.₉ and monolayer MoSe₂, with two interfaces", "formula": "Al8Hf32Mo12H8O80Se24", "method": "A stack is periodic, with one perfect trigonal prismatic sheet of 12 formula units between the two faces of a film of the insulator. The film was melted and quenched alone by the learned potential PET-MAD, with every mass set to 25 u, and four hydrogens on each face, which extra anions balance (two H₂O in an oxide). Restraints kept it within 21 Å, the anions apart, and each hydrogen on an anion near its face. That potential, with D3's dispersion, laid the sheet on the film and set the stack's height. Then r²SCAN+rVV10 relaxed its atoms for up to about eight steps at Γ, and r²SCAN at one other k-point lined up the sheet and the film's middle by the potentials at their atoms. The insulator's edges are medians over 6 cells of the glass alone, which PET-MAD quenched and r²SCAN relaxed. They are from PBE0 with 1/ε∞ of exact exchange, in one snapshot of PET-MAD's zero-point and 300 K vibrations. The sheet is cut from the 2H crystal, as r²SCAN+rVV10 relaxes that. Its edges are the free sheet's in HSE06, each moved as spin–orbit coupling moves r²SCAN's. The code is our DFT code, but for the crystal, the spin–orbit shifts and the glass's ε∞, which are VASP's.", "check_against_measurements": {"summary": "This method failed its check, against 20 barriers for holes by photoemission on MoS₂ and WS₂ of one or more layers. A change of insulator was 1.31 eV off (root mean square), where 0.5 was allowed and predicting no change gives 1.28. The values were 1.0 eV off, and the worst, one each of TiO₂ and ZnO, 2.5 eV. Three changes of channel on silica were 0.95 eV off, against 0.57. Six conduction edges by internal photoemission were from 0.4 eV too low to 1.4 eV too high. These figures are from before hydrogen was tethered to the anions in the melt. The channel's gap, which the barrier for electrons subtracts, is unchecked, as are the density, the permittivity and the bonds.", "properties": {}}, "caveats": ["The barriers rest on the dipoles of the film's faces, which the potential and the assumed amount of hydrogen set, and the standard errors leave that out. The potential feels no long-range field, and nothing keeps a film unpolarised. So a stack's barriers are for the film's middle, between faces whose own can differ by 2 eV. An insulator that is grown on a sheet may meet it quite differently, and its screening of the sheet's gap isn't included.", "A stack has a gap if r²SCAN gives it over 0.3 eV at its one k-point. The others are averaged in, and the mean is unsound if they are the majority.", "By our own rule, a cell is partly crystallised if its cations' strongest Bragg peak is over half a perfect crystal's. Glassy ones have 0.15 to 0.4 of it, and some lie between.", "The hybrid's gaps of these glasses can miss those of real films by about 2 eV either way. Silica's is 9.9 eV against a measured 8.9 (Afanas'ev and Stesmans, 2000).", "The quick quench leaves defects in some films, such as molecules of water, or silicon with under four anions."], "this_stack": {"electron_barrier_ev": 1.774, "hole_barrier_ev": 2.817, "r2scan_gap_at_one_k_point_ev": 1.99}, "mean_of_all_stacks": {"electron_barrier_ev": 1.876, "hole_barrier_ev": 2.715, "percent_with_a_gap": 100.0}, "partly_crystallised": false, "strongest_bragg_peak_of_the_cations": 0.211, "closest_pair_across_without_hydrogen": {"atoms": "Se–O", "angstrom": 2.89}, "hydrogens_on_no_anion": 0, "oxygens_with_two_or_more_hydrogens": 1, "quench_ps": 14.4, "structure_from_learned_potential": {"lattice_angstrom": [[11.46, 0.0, 0.0], [-5.73, 9.924, 0.0], [0.0, 0.0, 23.886]], "sites_fractional": [["Mo", 0.1467, 0.6544, 0.0681], ["Se", 0.8145, 0.3215, 0.9982], ["Se", 0.8138, 0.3215, 0.1372], ["Mo", 0.3146, 0.9882, 0.0687], ["Se", 0.9806, 0.6551, 0.9988], ["Se", 0.9805, 0.654, 0.1377], ["Mo", 0.1481, 0.156, 0.0689], ["Se", 0.8149, 0.8212, 0.9985], ["Se", 0.8133, 0.8214, 0.1373], ["Mo", 0.3147, 0.4885, 0.068], ["Se", 0.982, 0.1556, 0.9991], ["Se", 0.9797, 0.155, 0.1373], ["Mo", 0.481, 0.8205, 0.0668], ["Se", 0.1477, 0.4884, 0.9987], ["Se", 0.1476, 0.4886, 0.1373], ["Mo", 0.4813, 0.3219, 0.0685], ["Se", 0.1468, 0.989, 0.0005], ["Se", 0.1478, 0.9881, 0.1379], ["Mo", 0.6477, 0.6545, 0.0677], ["Se", 0.3145, 0.3214, 0.9992], ["Se", 0.3149, 0.3227, 0.1377], ["Mo", 0.8139, 0.9877, 0.0676], ["Se", 0.4814, 0.6536, 0.998], ["Se", 0.4813, 0.6554, 0.1368], ["Mo", 0.6479, 0.1547, 0.0678], ["Se", 0.3134, 0.8204, 0.9992], ["Se", 0.3149, 0.8208, 0.1371], ["Mo", 0.8145, 0.4881, 0.0679], ["Se", 0.4809, 0.1552, 0.9994], ["Se", 0.4821, 0.1549, 0.1378], ["Mo", 0.9804, 0.8207, 0.0686], ["Se", 0.6474, 0.4875, 0.9986], ["Se", 0.6484, 0.4887, 0.1372], ["Mo", 0.9808, 0.3221, 0.0681], ["Se", 0.6484, 0.9888, 0.9977], ["Se", 0.6454, 0.9859, 0.1356], ["O", 0.5588, 0.1694, 0.6427], ["O", 0.9199, 0.067, 0.6173], ["O", 0.9331, 0.4983, 0.2888], ["Hf", 0.4941, 0.6656, 0.4081], ["O", 0.0959, 0.6328, 0.7352], ["Hf", 0.4471, 0.2166, 0.5834], ["O", 0.2966, 0.7483, 0.8423], ["Al", 0.9994, 0.6462, 0.3281], ["Hf", 0.5005, 0.411, 0.464], ["O", 0.904, 0.1631, 0.7041], ["O", 0.3976, 0.6086, 0.3363], ["Hf", 0.643, 0.2029, 0.3988], ["O", 0.7943, 0.7252, 0.5425], ["O", 0.9805, 0.4168, 0.6588], ["O", 0.6667, 0.2516, 0.3207], ["Hf", 0.6148, 0.5981, 0.5959], ["Hf", 0.3104, 0.4342, 0.6526], ["Al", 0.6734, 0.1271, 0.8113], ["Hf", 0.324, 0.929, 0.3357], ["Al", 0.825, 0.7308, 0.7128], ["O", 0.2574, 0.5608, 0.6888], ["O", 0.4134, 0.5477, 0.5799], ["Hf", 0.0315, 0.2456, 0.7693], ["Hf", 0.8657, 0.9211, 0.5562], ["O", 0.4018, 0.5103, 0.4659], ["Hf", 0.8089, 0.7304, 0.4022], ["O", 0.3724, 0.8063, 0.3813], ["O", 0.1539, 0.8666, 0.4192], ["Al", 0.1292, 0.5836, 0.6538], ["O", 0.8851, 0.5387, 0.8272], ["O", 0.7815, 0.6392, 0.6517], ["O", 0.0984, 0.4399, 0.7897], ["O", 0.9863, 0.8908, 0.6172], ["O", 0.4751, 0.7622, 0.4795], ["O", 0.1485, 0.3966, 0.5054], ["O", 0.7878, 0.8552, 0.7307], ["O", 0.053, 0.6052, 0.3926], ["O", 0.2292, 0.6481, 0.5879], ["O", 0.9417, 0.9382, 0.416], ["O", 0.0847, 0.7188, 0.6411], ["O", 0.1313, 0.2909, 0.6152], ["O", 0.8421, 0.2528, 0.7987], ["Hf", 0.7559, 0.3473, 0.6284], ["O", 0.1773, 0.7411, 0.3053], ["Hf", 0.25, 0.1578, 0.7591], ["O", 0.8254, 0.3168, 0.4419], ["O", 0.7768, 0.0049, 0.5136], ["O", 0.2097, 0.164, 0.4204], ["O", 0.5657, 0.1286, 0.8664], ["Hf", 0.7559, 0.9577, 0.6694], ["O", 0.2644, 0.988, 0.7826], ["O", 0.8965, 0.7161, 0.3365], ["O", 0.478, 0.995, 0.2877], ["O", 0.6439, 0.2609, 0.542], ["O", 0.0724, 0.7864, 0.5298], ["O", 0.6176, 0.9829, 0.622], ["O", 0.8222, 0.2269, 0.5937], ["O", 0.1914, 0.0118, 0.3297], ["Al", 0.6557, 0.1028, 0.2944], ["O", 0.0027, 0.5277, 0.4918], ["Hf", 0.8752, 0.7086, 0.8257], ["Hf", 0.7944, 0.4487, 0.4913], ["O", 0.2639, 0.0418, 0.5821], ["O", 0.4385, 0.0568, 0.4017], ["Hf", 0.631, 0.8068, 0.7924], ["O", 0.1621, 0.0281, 0.6953], ["O", 0.7611, 0.3985, 0.7128], ["O", 0.7259, 0.0804, 0.3612], ["Hf", 0.3007, 0.5951, 0.5158], ["O", 0.975, 0.7804, 0.7508], ["Hf", 0.0339, 0.4089, 0.4374], ["Hf", 0.8028, 0.0285, 0.4256], ["O", 0.5476, 0.0929, 0.7602], ["Hf", 0.1716, 0.8457, 0.7169], ["O", 0.2869, 0.9683, 0.8888], ["Hf", 0.2723, 0.6336, 0.7752], ["Hf", 0.4228, 0.905, 0.4564], ["O", 0.6271, 0.354, 0.4335], ["O", 0.7606, 0.1165, 0.2403], ["Hf", 0.5015, 0.9932, 0.6869], ["Hf", 0.1595, 0.2272, 0.4858], ["O", 0.2515, 0.7552, 0.4927], ["Hf", 0.398, 0.9404, 0.8214], ["O", 0.4517, 0.6509, 0.786], ["Hf", 0.2298, 0.6123, 0.3492], ["O", 0.3605, 0.268, 0.5158], ["O", 0.3455, 0.8344, 0.7443], ["O", 0.6027, 0.9065, 0.7222], ["O", 0.4418, 0.9813, 0.5394], ["O", 0.0759, 0.4082, 0.3481], ["O", 0.4447, 0.2991, 0.7581], ["Hf", 0.6564, 0.0851, 0.5479], ["Al", 0.1181, 0.9939, 0.4012], ["O", 0.6288, 0.0515, 0.4602], ["O", 0.8469, 0.5009, 0.5752], ["Al", 0.9642, 0.2494, 0.6349], ["O", 0.0614, 0.0686, 0.5336], ["Hf", 0.2478, 0.8436, 0.5718], ["Hf", 0.9337, 0.703, 0.5896], ["O", 0.3353, 0.2628, 0.6352], ["O", 0.0986, 0.1402, 0.8081], ["O", 0.6883, 0.8282, 0.404], ["O", 0.7173, 0.5997, 0.7605], ["O", 0.0269, 0.8439, 0.8735], ["O", 0.2383, 0.5646, 0.4284], ["O", 0.2006, 0.2987, 0.7236], ["Hf", 0.924, 0.4542, 0.7662], ["Hf", 0.1367, 0.0977, 0.6188], ["O", 0.5106, 0.5352, 0.6762], ["Hf", 0.5946, 0.4364, 0.7144], ["O", 0.5997, 0.4016, 0.6265], ["O", 0.987, 0.2019, 0.4408], ["O", 0.3175, 0.9088, 0.6533], ["O", 0.8734, 0.636, 0.4534], ["O", 0.6222, 0.4897, 0.5254], ["O", 0.6999, 0.8083, 0.6137], ["O", 0.6098, 0.576, 0.4055], ["O", 0.6086, 0.952, 0.8297], ["Al", 0.0725, 0.7042, 0.4592], ["O", 0.7471, 0.7697, 0.8441], ["H", 0.0052, 0.4057, 0.3235], ["H", 0.7973, 0.0577, 0.2392], ["H", 0.839, 0.43, 0.2924], ["H", 0.2179, 0.0971, 0.3123], ["H", 0.5508, 0.2029, 0.873], ["H", 0.2982, 0.936, 0.925], ["H", 0.0165, 0.9207, 0.8819], ["H", 0.1862, 0.9161, 0.8813]]}, "structure_after_r2scan": {"lattice_angstrom": [[11.46, 0.0, 0.0], [-5.73, 9.924, 0.0], [0.0, 0.0, 23.886]], "sites_fractional": [["Mo", 0.1168, 0.637, 0.074], ["Se", 0.7846, 0.3039, 0.0043], ["Se", 0.7846, 0.3046, 0.1437], ["Mo", 0.2851, 0.9713, 0.0743], ["Se", 0.9507, 0.6374, 0.0041], ["Se", 0.9511, 0.6373, 0.1438], ["Mo", 0.1186, 0.1381, 0.074], ["Se", 0.785, 0.804, 0.0041], ["Se", 0.7841, 0.804, 0.1434], ["Mo", 0.2845, 0.4709, 0.0738], ["Se", 0.9515, 0.1378, 0.0043], ["Se", 0.9516, 0.137, 0.1428], ["Mo", 0.4512, 0.8034, 0.0729], ["Se", 0.1173, 0.4705, 0.0044], ["Se", 0.1179, 0.4711, 0.1437], ["Mo", 0.4515, 0.3046, 0.0743], ["Se", 0.118, 0.9714, 0.0051], ["Se", 0.1182, 0.9709, 0.1438], ["Mo", 0.6179, 0.6375, 0.0736], ["Se", 0.2851, 0.3043, 0.0043], ["Se", 0.2847, 0.3047, 0.1437], ["Mo", 0.784, 0.9703, 0.0736], ["Se", 0.4512, 0.6365, 0.0037], ["Se", 0.4513, 0.6379, 0.1432], ["Mo", 0.6185, 0.137, 0.0742], ["Se", 0.2837, 0.8034, 0.0047], ["Se", 0.2852, 0.8037, 0.1433], ["Mo", 0.7848, 0.4709, 0.0739], ["Se", 0.4527, 0.1388, 0.0051], ["Se", 0.4521, 0.1377, 0.144], ["Mo", 0.9511, 0.8038, 0.0741], ["Se", 0.618, 0.4706, 0.0043], ["Se", 0.6185, 0.4715, 0.1436], ["Mo", 0.951, 0.3043, 0.0742], ["Se", 0.6181, 0.9711, 0.0036], ["Se", 0.6158, 0.9679, 0.1428], ["O", 0.5663, 0.1727, 0.6402], ["O", 0.929, 0.0724, 0.6148], ["O", 0.9406, 0.5042, 0.2872], ["Hf", 0.5024, 0.6716, 0.406], ["O", 0.1044, 0.6379, 0.7329], ["Hf", 0.4545, 0.2224, 0.5816], ["O", 0.3048, 0.7517, 0.8411], ["Al", 0.0078, 0.6517, 0.3265], ["Hf", 0.5092, 0.4173, 0.4617], ["O", 0.9128, 0.168, 0.702], ["O", 0.4059, 0.6134, 0.3343], ["Hf", 0.6514, 0.2089, 0.3971], ["O", 0.8044, 0.7306, 0.5399], ["O", 0.9882, 0.4217, 0.6574], ["O", 0.6733, 0.2561, 0.3192], ["Hf", 0.6224, 0.6037, 0.5938], ["Hf", 0.3184, 0.4396, 0.6503], ["Al", 0.6812, 0.1318, 0.8099], ["Hf", 0.3332, 0.9349, 0.3328], ["Al", 0.8329, 0.7347, 0.7109], ["O", 0.2661, 0.5663, 0.6869], ["O", 0.4205, 0.5525, 0.5779], ["Hf", 0.0396, 0.2499, 0.7676], ["Hf", 0.8759, 0.9266, 0.5533], ["O", 0.4118, 0.5176, 0.4644], ["Hf", 0.818, 0.7365, 0.4012], ["O", 0.38, 0.8116, 0.379], ["O", 0.1671, 0.8733, 0.4185], ["Al", 0.1373, 0.5892, 0.6524], ["O", 0.8903, 0.5411, 0.8233], ["O", 0.7889, 0.6434, 0.6497], ["O", 0.1072, 0.4448, 0.7871], ["O", 0.9931, 0.8954, 0.615], ["O", 0.4826, 0.7685, 0.4771], ["O", 0.159, 0.4029, 0.5031], ["O", 0.7944, 0.8587, 0.7273], ["O", 0.0621, 0.611, 0.3908], ["O", 0.237, 0.6537, 0.5866], ["O", 0.9515, 0.9426, 0.4167], ["O", 0.0921, 0.7246, 0.6396], ["O", 0.1393, 0.2973, 0.6127], ["O", 0.8499, 0.2569, 0.7962], ["Hf", 0.7638, 0.3523, 0.6264], ["O", 0.1851, 0.7463, 0.3034], ["Hf", 0.2575, 0.1618, 0.7575], ["O", 0.8344, 0.322, 0.4403], ["O", 0.7853, 0.0115, 0.5124], ["O", 0.2194, 0.1688, 0.4187], ["O", 0.5723, 0.1294, 0.8654], ["Hf", 0.7641, 0.9625, 0.6665], ["O", 0.2729, 0.9932, 0.7813], ["O", 0.9079, 0.725, 0.3359], ["O", 0.4869, 0.9993, 0.2852], ["O", 0.6524, 0.2658, 0.54], ["O", 0.0808, 0.791, 0.5282], ["O", 0.6246, 0.9868, 0.6202], ["O", 0.8289, 0.2303, 0.5926], ["O", 0.1985, 0.0151, 0.3286], ["Al", 0.6638, 0.1071, 0.2932], ["O", 0.0123, 0.5331, 0.4901], ["Hf", 0.8828, 0.7124, 0.8238], ["Hf", 0.8034, 0.4541, 0.4893], ["O", 0.272, 0.0462, 0.5809], ["O", 0.4474, 0.0623, 0.3988], ["Hf", 0.6388, 0.8112, 0.7894], ["O", 0.1706, 0.0325, 0.6936], ["O", 0.7687, 0.4038, 0.7105], ["O", 0.7351, 0.087, 0.3598], ["Hf", 0.3093, 0.601, 0.5136], ["O", 0.983, 0.7857, 0.7493], ["Hf", 0.0431, 0.4138, 0.4356], ["Hf", 0.8096, 0.0341, 0.4245], ["O", 0.556, 0.0982, 0.7586], ["Hf", 0.1806, 0.8511, 0.7158], ["O", 0.2922, 0.969, 0.8888], ["Hf", 0.2806, 0.6382, 0.7736], ["Hf", 0.4289, 0.9105, 0.454], ["O", 0.6367, 0.3606, 0.4318], ["O", 0.7688, 0.1174, 0.2397], ["Hf", 0.5098, 0.9982, 0.6856], ["Hf", 0.1685, 0.2324, 0.4838], ["O", 0.2594, 0.7602, 0.491], ["Hf", 0.4056, 0.9439, 0.8211], ["O", 0.4597, 0.6549, 0.7831], ["Hf", 0.2386, 0.6176, 0.3466], ["O", 0.3693, 0.2738, 0.514], ["O", 0.3541, 0.8392, 0.7432], ["O", 0.6118, 0.9123, 0.7203], ["O", 0.45, 0.985, 0.5375], ["O", 0.0846, 0.4118, 0.3468], ["O", 0.4514, 0.3041, 0.7551], ["Hf", 0.6634, 0.0892, 0.5461], ["Al", 0.128, 0.9983, 0.4003], ["O", 0.636, 0.0563, 0.458], ["O", 0.8554, 0.5057, 0.5731], ["Al", 0.9723, 0.2543, 0.633], ["O", 0.072, 0.0742, 0.5317], ["Hf", 0.2564, 0.8489, 0.5702], ["Hf", 0.942, 0.7075, 0.5879], ["O", 0.3425, 0.2678, 0.6331], ["O", 0.1072, 0.1456, 0.8064], ["O", 0.6973, 0.8349, 0.4027], ["O", 0.724, 0.6047, 0.7583], ["O", 0.034, 0.844, 0.873], ["O", 0.2476, 0.5708, 0.4261], ["O", 0.2064, 0.3008, 0.7208], ["Hf", 0.932, 0.4572, 0.7634], ["Hf", 0.1442, 0.1024, 0.6174], ["O", 0.5181, 0.5389, 0.6739], ["Hf", 0.6029, 0.4415, 0.7124], ["O", 0.6077, 0.4054, 0.6244], ["O", 0.9956, 0.2067, 0.439], ["O", 0.3254, 0.913, 0.652], ["O", 0.8834, 0.6421, 0.4516], ["O", 0.6294, 0.4948, 0.5235], ["O", 0.7084, 0.8129, 0.6107], ["O", 0.619, 0.5828, 0.4039], ["O", 0.6157, 0.9554, 0.8271], ["Al", 0.0814, 0.7093, 0.4574], ["O", 0.7566, 0.776, 0.8407], ["H", 0.014, 0.4083, 0.322], ["H", 0.8384, 0.0962, 0.2468], ["H", 0.8463, 0.436, 0.2896], ["H", 0.2186, 0.0964, 0.3089], ["H", 0.5582, 0.201, 0.878], ["H", 0.3037, 0.9371, 0.925], ["H", 0.0189, 0.9145, 0.887], ["H", 0.191, 0.9165, 0.8814]]}, "definitions": "The barrier for holes is the channel's valence edge less the insulator's, and that for electrons is the insulator's conduction edge less the channel's. By our own rule, the glass's valence edge passes over one filled level for every 20 anions, which in oxides usually puts it 0.2 to 0.7 eV under the highest, and with nitrogen can put it further. Its conduction edge passes over up to as many empty levels that are spread over fewer than ten atoms.", "run_times": ["r²SCAN and HSE06 on the channel in our DFT code, 2 runs (3 to 12 atoms): 10 to 58 s each on 16 vCPUs (AMD EPYC).", "melt, quench and vibrations of the glass with PET-MAD, 6 runs (116 atoms): 1,861 to 2,797 s each on 4 vCPUs (AMD EPYC).", "r²SCAN relaxation of the glass in our DFT code, 6 runs (116 atoms): 190 to 754 s each on 16 vCPUs (AMD EPYC, Intel Xeon).", "levels of the glass in our DFT code, once with HSE06 and twice with dielectric-dependent PBE0, 6 runs (116 atoms): 586 to 992 s each on 16 vCPUs (AMD EPYC, Intel Xeon).", "melt and quench of the film with PET-MAD, 16 runs (128 atoms): 2,129 to 2,770 s each on 4 vCPUs (AMD EPYC).", "relaxation of the sheet on the film with PET-MAD and D3, 16 runs (164 atoms): 419 to 1,686 s each on 4 vCPUs (AMD EPYC).", "r²SCAN+rVV10 relaxation of the stack in our DFT code, 16 runs (164 atoms): 115 to 272 s each on 16 vCPUs (AMD EPYC)."]}